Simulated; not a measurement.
{"formula": "SrGa2SnO6", "space_group": "R-3", "property": "relaxed structure and formation energy", "method": {"name": "r²SCAN", "program": "dft", "known_error": "On oxides and halides in our tests, it missed measured formation enthalpies by 0.07 eV per atom and volumes by 1% on average. Its competing phases and elements may have used any of our builds. Put on one zero, their energies agreed within 0.13 meV per atom in nine of ten, but about one magnetic run in fifty ended in another state."}, "notes": ["A learned potential took the relaxation's first steps, and DFT finished it. No distortion of lower symmetry was looked for, except any that an order of spins or orbitals brings, so the crystal may be unstable against one.", "The values with spin–orbit coupling rest on a further run, with no atom moved. All the others leave it out.", "The hull is built from a list of measured and predicted phases of these elements, in the same method. Most of those were relaxed by a learned potential and then loosely by DFT, which in a few left the potential's cell as it was.", "Our list of phases has no other structure of this formula, so none was compared.", "The gap in r²SCAN is typically 20 to 30% too narrow, by our tests."], "values": {"formation_energy_eV_per_atom": -2.246, "energy_above_hull_meV_per_atom": 40, "cohesive_energy_eV_per_atom": 5.02, "band_gap_eV": 3.86, "gap_is_direct": false, "least_direct_gap_eV": 4.02, "density_g_per_cm3": 5.27, "volume_Å3_per_atom": 13.92, "magnetic_order": "none", "formation_energy_with_spin_orbit_eV_per_atom": -2.243, "band_gap_with_spin_orbit_eV": 3.86, "least_direct_gap_with_spin_orbit_eV": 4.02, "dimensions_of_bonding": 3, "is_polar": false, "nearest_neighbours_Å": {"Ga–O": 1.94, "Sn–O": 2.07, "Sr–O": 2.54}, "neighbours": {"Sr": "6 O at 2.54 Å", "Ga": "6 O (3 at 1.94 and 3 at 2.10 Å) [GaO₆ octahedron, angles 82 to 103°]", "Sn": "6 O at 2.07 Å [SnO₆ octahedron, angles 83 to 97°]", "O": "2 Ga at 1.94 and 2.10 Å, 1 Sn at 2.07 Å and 1 Sr at 2.54 Å"}, "shortest_distances_of_other_pairs_Å": {"Ga–Sn": 3.02, "Ga–Ga": 3.04, "Sr–Ga": 3.17}, "lowest_mixture_of_other_formulas": [{"formula": "SrGa12O19", "space_group": "P6_3mc", "share_of_atoms": 0.533, "formation_energy_eV_per_atom": -2.172, "structure_is_from": "the Materials Project"}, {"formula": "SrSnO3", "space_group": "Pnma", "share_of_atoms": 0.417, "formation_energy_eV_per_atom": -2.482, "structure_is_from": "the Materials Project"}, {"formula": "SnO2", "space_group": "P4_2/mnm", "share_of_atoms": 0.05, "formation_energy_eV_per_atom": -1.869, "structure_is_from": "the Materials Project"}], "energy_above_that_mixture_meV_per_atom": 40}, "structure": {"cell": {"a": 5.214, "c": 17.738}, "sites": [["Sr", "3a", 0, 0, 0], ["Ga", "6c", 0, 0, 0.1785], ["Sn", "3b", 0, 0, 0.5], ["O", "18f", 0.0044, 0.3236, 0.8925]], "relaxed_in": "r²SCAN", "before_relaxation": {"source": "a calculated one from the Open Quantum Materials Database", "space_group": "R-3", "cell": {"a": 5.234, "c": 17.347}, "sites": [["Sr", "3a", 0, 0, 0], ["Ga", "6c", 0, 0, 0.1807], ["Sn", "3b", 0, 0, 0.5], ["O", "18f", 0.0042, 0.3255, 0.895]]}}, "notes_on_the_results": {"notes": ["Through its 6 O, Sr shares faces with 2 Ga, and corners with 6 Ga and 6 Sn. Through its 6 O, Ga shares a face with 1 Sr, edges with 3 Ga and 3 Sn, and corners with 3 Sr. Through its 6 O, Sn shares edges with 6 Ga, and corners with 6 Sr.", "The formation energy is relative to fcc Sr (ferromagnetic in r²SCAN, unlike the real metal; the moments lower that metal by about 8 meV per Sr atom), α-Ga, grey Sn and O₂ molecules.", "No moments survive from a start with parallel spins.", "The band gap is indirect, from a point near k = (0.22, 0.22, 0) to Γ. The least direct gap lies at Γ. Here k is in the reciprocal axes of the conventional cell."]}, "run_times": {"relaxation_and_ground_state": ["The learned potential PET-MAD, first guess at the structure, which DFT may not use (10 atoms): 12 s on 4 vCPUs (AMD EPYC).", "r²SCAN single point, 3 runs (10 atoms): from 4 s (50 k-points) to 9 s (245 k-points) on 4 vCPUs (AMD EPYC), summing to 22 s.", "r²SCAN relaxation (10 atoms, 81 k-points, 4 steps): 6 s on 4 vCPUs (AMD EPYC).", "r²SCAN single point with band energies, 2 runs (10 atoms, 81 k-points): 7 s (bands at 41 k-points) and 12 s (bands at 89 k-points) on 4 vCPUs (AMD EPYC).", "r²SCAN+SOC single point with band energies (10 atoms, 50 k-points, bands at 11 k-points): 9 s on 4 vCPUs (AMD EPYC).", "Together these used 4.5 vCPU-minutes."]}}